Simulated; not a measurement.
{"formula": "NiPd4In5", "space_group": "P4/mmm", "property": "plasma frequency and Fermi velocity", "method": {"name": "r²SCAN", "program": "The DFT code and BoltzTraP2 26.3.1", "known_error": "In our tests on 28 metals, its plasma frequencies missed the measured ones by 13% in the median and were mostly too high, most of all in the magnets Fe and FeSn, at 1.7 and 2.6 times the measured."}, "notes": ["BoltzTraP2 interpolated the bands from 5166 irreducible k-points. The sums over the Fermi surface are at 300 K, without spin–orbit coupling. The plasma frequency is Drude's, unscreened. All electrons are taken to have one mean free path λ, which isn't calculated. Correlations that make electrons heavier are left out."], "values": {"plasma_frequency_eV": 7.24, "rms_fermi_velocity_1e5_m_per_s": 10.2, "resistivity_times_mean_free_path_1e-16_ohm_m2": 9.67, "lowest_plasma_frequency_eV": 6.86, "highest_plasma_frequency_eV": 7.42, "resistivity_times_mean_free_path_along_best_axis_1e-16_ohm_m2": 9.13, "resistivity_times_mean_free_path_along_worst_axis_1e-16_ohm_m2": 11.0}, "structure": {"cell": {"a": 3.224, "c": 16.337}, "sites": [["Ni", "1a", 0, 0, 0], ["Pd", "2g", 0, 0, 0.1934], ["Pd", "2g", 0, 0, 0.3977], ["In", "1d", 0.5, 0.5, 0.5], ["In", "2h", 0.5, 0.5, 0.0919], ["In", "2h", 0.5, 0.5, 0.2958]], "relaxed_in": "r²SCAN", "starting_structure": "a calculated one from the Alexandria database"}, "ground_state": {"method": "r²SCAN", "program": "dft", "energy_above_hull_meV_per_atom": 35, "magnetic_order": "none"}, "notes_on_the_results": {"notes": ["The plasma frequency is 7.42 eV in the ab plane and 6.86 along c, with a root mean square of 7.24. On their own k-mesh, these sums have 0.33 states per eV and atom at the Fermi level.", "The resistivity times λ is 9.13 × 10⁻¹⁶ Ω m² in the ab plane and 11.0 along c, with a harmonic mean of 9.67."]}, "run_times": {"this_property": ["r²SCAN single point with band energies (10 atoms, 288 k-points, bands at 56 k-points): 37 s on 4 vCPUs (Intel Xeon).", "r²SCAN single point with band energies, 14 runs (10 atoms, 288 k-points): from 16 s (bands at 983 k-points) to 88 s (bands at 1,292 k-points) on 16 vCPUs, summing to 9.5 min.", "BoltzTraP2, band interpolation and Boltzmann transport, 5 runs (10 atoms, 6 bands): from 15 s (304 irreducible k-points) to 49 s (1,965 irreducible k-points) on 4 vCPUs (AMD EPYC), summing to 2.0 min.", "BoltzTraP2, band interpolation and Boltzmann transport (10 atoms, 6 bands, 5,166 irreducible k-points): 2.4 min on 32 vCPUs (AMD EPYC).", "Together these used 4.0 vCPU-hours."]}}